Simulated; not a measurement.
{"formula": "LaPtIn", "space_group": "P-62m", "property": "relaxed structure and formation energy", "method": {"name": "r²SCAN", "program": "our DFT code", "known_error": "On alloys and other crystals with few anions or none in our tests, it missed measured formation enthalpies by 0.05 eV per atom and volumes by 1.5% on average."}, "notes": ["A learned potential took the relaxation's first steps, and DFT finished it. No distortion of lower symmetry was looked for, except any that an order of spins or orbitals brings, so the crystal may be unstable against one.", "The values with spin–orbit coupling rest on a further run, with no atom moved. All the others leave it out. In our tests on six compounds, our DFT code and VASP differed by 0.01 eV per atom on average in the coupling's effect on the formation energy.", "The hull is built from a list of measured and predicted phases of these elements, in the same method. Most of those were relaxed by a learned potential and then loosely by DFT, which in a few left the potential's cell as it was.", "In our tests the cohesive energies of 22 transition metals missed by 0.4 eV per atom on average, and a compound carries its elements' errors in proportion.", "The states at the Fermi level are averaged over about 0.1 eV.", "A label such as Pt1 counts that element's sites, in the structure's order.", "The formation energy is relative to double hcp La, fcc Pt and tetragonal In."], "caution": "Some of these results are doubtful; see the notes after them.", "structure": {"cell": {"a": 7.774, "c": 4.129}, "sites": [["La", "3f", 0.4137, 0, 0], ["Pt", "1a", 0, 0, 0], ["Pt", "2d", "1/3", "2/3", 0.5], ["In", "3g", 0.7535, 0, 0.5]], "relaxed_in": "r²SCAN", "before_relaxation": {"source": "a calculated one from the Materials Project", "space_group": "P-62m", "cell": {"a": 7.721, "c": 4.184}, "sites": [["La", "3f", 0.414, 0, 0], ["Pt", "1a", 0, 0, 0], ["Pt", "2d", "1/3", "2/3", 0.5], ["In", "3g", 0.7551, 0, 0.5]]}}, "values": {"formation_energy_eV_per_atom": -1.105, "energy_above_hull_meV_per_atom": 0, "cohesive_energy_eV_per_atom": 5.11, "band_gap_eV": 0.0, "states_at_fermi_level_per_eV_per_atom": 0.79, "unenhanced_sommerfeld_coefficient_mJ_per_K2_per_mol_of_atoms": 1.86, "density_g_per_cm3": 10.35, "volume_Å3_per_atom": 24.01, "magnetic_order": "none", "formation_energy_with_spin_orbit_eV_per_atom": -1.089, "band_gap_with_spin_orbit_eV": 0.0, "states_at_fermi_level_with_spin_orbit_per_eV_per_atom": 0.73, "dimensions_of_bonding": 3, "is_polar": false, "nearest_neighbours_Å": {"Pt–In": 2.82, "La–Pt": 3.12}, "neighbours": {"La": "5 Pt (4 at 3.12 and 1 at 3.22 Å) and 6 In (2 at 3.35 and 4 at 3.48 Å)", "Pt1": "6 In at 2.82 Å and 3 La at 3.22 Å", "Pt2": "3 In at 2.99 Å and 6 La at 3.12 Å", "In": "4 Pt (2 at 2.82 and 2 at 2.99 Å), 2 In at 3.32 Å and 6 La (2 at 3.35 and 4 at 3.48 Å)"}, "lowest_mixture_of_other_formulas": [{"formula": "La2Pt2In", "space_group": "P4/mbm", "share_of_atoms": 0.556, "formation_energy_eV_per_atom": -1.161, "structure_is_by_analogy": true}, {"formula": "LaPtIn2", "space_group": "Cmcm", "share_of_atoms": 0.444, "formation_energy_eV_per_atom": -0.896, "structure_is_by_analogy": true}], "energy_above_that_mixture_meV_per_atom": -62}, "measured": ["The measured Sommerfeld coefficient is 7.34 mJ/K² per mole of formula units, at a low temperature, from the heat capacity, on a polycrystal (Su et al., arXiv:2107.09895, 2021).", "Measured: Sommerfeld coefficient 2.45 mJ/(K² mol of atoms) (at a low temperature, from the heat capacity, on a polycrystal)."], "notes_on_the_results": {"notes": ["Learned potentials relaxed some other structures of this formula and put them higher, and DFT didn't calculate them, so one may still be lower. The nearest is in space group Pnma, and is estimated to lie about 25 meV per atom higher.", "The relaxed crystal is itself among the listed phases, one from the Materials Project, and the Materials Project or the COD lists a sample in its space group.", "No lower state came from starting with parallel or opposed spins."]}, "run_times": {"relaxation_and_ground_state": ["Our DFT code, r²SCAN single point, 10 runs (9 atoms): from 18 s (225 k-points, light settings) to 1.7 min (225 k-points, spin-polarised, light settings) on 4 vCPUs, summing to 6.5 min.", "Our DFT code, r²SCAN single point, 4 runs (18 atoms, spin-polarised, light settings): from 25 s (5×5×5 k-mesh) to 79 s (180 k-points) on 16 vCPUs, summing to 3.7 min.", "Our DFT code, r²SCAN relaxation, 2 runs (9 atoms): 89 s (225 k-points, 8 steps) and 1.9 min (588 k-points, 4 steps) on 4 vCPUs.", "Our DFT code, r²SCAN single point with band energies (9 atoms, 250 k-points, bands at 120 k-points): 4 s on one H100 GPU.", "Our DFT code, r²SCAN single point with density of states (9 atoms, 112 k-points, 896-point k-mesh for the density of states): 41 s on 4 vCPUs (Intel Xeon 6975P-C).", "Our DFT code, r²SCAN+SOC single point with density of states (9 atoms, 112 k-points, 896-point k-mesh for the density of states): 7 s on one H100 GPU.", "Together these used 1.7 vCPU-hours and 11 s of an H100."]}}